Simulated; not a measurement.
{"film": "amorphous In–Ga oxide (In:Ga = 2:1)", "defect": "one added H", "method": "Plane-wave PAW DFT in VASP 6.6.1, with the potentials In_d, Ga_d_GW, Zn, O and H, at 450 eV, in a periodic amorphous cell of about 72 metal atoms, made self-consistent at the one k-point (¼, ¼, ¼). Each run begins with a rough one in PBEsol, which in a charged cell gives a BRMIX warning, as it starts from neutral atoms. Every run is a single point at a structure that r²SCAN relaxed in our DFT code, in a cell that a learned potential had quenched. A defect's structure is a minimum from a search about one site. It needn't be the lowest there, nor its charge the stable one. The cell has one defect for about 100 O, and a uniform background cancels any charge. Its O are matched to the perfect film's by the least movement, which also names any vacant site, and a distance from the defect is from the nearest of that site and its H. r²SCAN and LAK are meta-GGAs, and HSE06 is a screened hybrid. A shift is a core electron's binding energy, as XPS sees it, less its element's mean in the perfect cell. An initial-state shift has no hole, and is that of the depth of r²SCAN's 1s level, for the metals too. A shift with the hole comes from the cost in total energy of taking an electron from one atom's O 1s, In 3d, Ga 2p or Zn 2p shell and out of the cell, while the valence electrons relax, without spin, and the atoms and the other core electrons are held. That cost less the 1s level's depth is set against its mean over eight O, or two atoms of that metal, drawn at random from the perfect cell, and the difference is added to the initial-state shift. A defect's cell is aligned with the perfect one on the levels of the half of the atoms that lie furthest from the defect. The atoms described are any hydroxyl's O, the nearest metal to any H on metal and, where electrons are trapped, the nearby metal or pair of metals whose spheres gain most s electrons in r²SCAN. Beside an H, those must also match the metals that hold the electrons in our DFT code. If that leaves no O or no metal, the most changed one is added, which is that within 4 Å whose 1s level the defect moves most, up or down. In, Ga and Zn count as bonded to O within 2.65, 2.35 and 2.5 Å, and to H within 2.45, 2.2 and 2.25, and H to O within 1.3.", "film's_making": "The film is modelled by 8 cubic, periodic and stoichiometric cells of 180 atoms, with no surface and no hydrogen of their own. A learned potential cooled each from a melt, at 10 K/ps from 1,900 to 700 K, at no pressure. r²SCAN relaxed the cells to zero pressure, though a cube keeps a shear stress of about 1 GPa, and aged them: it put a vacancy (neutral, and +2) or a proton at each O, or a hydride beside each metal atom, relaxed, undid that and relaxed again, and kept any form that was over 0.04 eV lower with no O–O or metal–metal bond. A wider search can still find lower ones. A sputtered or ALD film isn't made so, and its structure may differ.", "known_errors": "An initial-state shift can have the wrong sign beside a defect: in our first 450 or so defects, r²SCAN's hole added 0.4 to 1.0 eV at a hydroxyl, and took 0.3 to 1.0 eV from a metal with trapped electrons, 0.2 ± 0.1 from a hydride's metal and 0.1 ± 0.2 from an O beside a vacancy. Beside a charged defect that was alone, with no free carriers, the shifts would be roughly 0.2 eV higher for each positive charge and lower for each negative one, which can be 100% of them, and that isn't added. The few drawn atoms leave the zero of the shifts with a hole unsure by about 0.04 eV, or 8% of a shift of 0.5 eV. In five defects' cells, a cutoff of 600 eV or four k-points moved r²SCAN's shifts by at most 0.01 eV, or 2% of their mean size. Between gases, such shifts were within about 5% of those of PySCF with all electrons, though each metal had only two or three gases. No larger cell was tried, and no second code has repeated a film.", "lab_check": "Against hydroxyls' measured O 1s shifts in eight crystalline hydroxides and oxyhydroxides, r²SCAN's were 14% (0.16 eV) off on average, mostly too small, which passes our bar of 25%. LAK's and HSE06's were 12% off. In amorphous InGaZnO₄, ZnGa₂O₄ and ZnAl₂O₄, seven separations of O 1s from a metal's line, less the same in that metal's own oxide, were 92% (0.23 eV) off in r²SCAN, which misses that bar, though the sources themselves scatter by 0.1 to 0.3 eV. The shifts of metal–metal bonds in GaSe and InSe had the right sign and were 33% too small, but are too few for a test. No shift at a vacancy or a hydride was checked.", "series": "XPS shifts: added H atoms in amorphous In–Ga oxide (In:Ga = 2:1)", "cell": {"name": "cell 6, site 137", "atoms_with_no_defect": "In48 Ga24 O108", "side_Å": 13.28, "film's_density_g/cm³": 6.44}, "charge": "−1", "hydrogen_is": "H on metal", "atoms_within_4_Å_of_the_defect_or_described_below,_by_their_numbers_in_this_cell,_xyz_in_Å": "H 180: 0.00 0.00 0.00; In 47: -1.65 0.28 -0.77; In 1: 0.99 -1.78 0.19; In 28: 1.23 1.71 0.25; O 108: -1.17 -1.99 -0.59; O 157: -0.19 1.99 -1.33; O 100: 2.44 -0.21 0.30; O 137: 0.18 1.33 2.09; O 150: 0.62 -1.69 2.21; O 83: 1.44 -2.15 -1.78; O 129: -3.04 -0.07 0.84; Ga 55: 0.71 -0.10 3.10; O 152: -0.55 -0.31 -3.13; In 32: 0.86 1.43 -3.03; O 148: 2.67 1.60 -1.68; O 124: -2.59 2.40 -0.28; In 43: -0.50 -2.47 -2.54; O 123: 0.28 3.78 0.65; O 153: -3.11 0.38 -2.30; Ga 60: 3.77 0.20 -0.99; Ga 68: -2.63 -2.89 0.16; O 162: 2.81 2.33 1.44", "about_this_form": ["This form came from a search for H on metal, which usually isn't the lowest at this charge: in r²SCAN a hydroxyl beside a metal–metal bond is often lower."], "atoms": [{"line": "O 1s of atom 152", "is": "the most changed O within 4 Å", "neighbours_(and_how_many_O_each_metal_has)": "In at 2.08 Å (4 O), In at 2.23 Å (5 O), In at 2.24 Å (6 O)", "from_the_defect_Å": 3.19, "in_the_perfect_film": "In at 2.05 Å (5 O), In at 2.15 Å (5 O), In at 2.18 Å (6 O)", "moved_from_there_Å": 0.46, "initial-state_shift_in_r²SCAN_eV": 0.15, "of_which_the_change_from_the_perfect_film_eV": 0.44, "shift_with_the_hole_eV": {"r²SCAN": -0.09, "LAK": -0.07, "HSE06": -0.08}}, {"line": "In 3d of atom 47", "is": "the nearest metal to an H on metal", "neighbours": "O at 2.11, 2.16, 2.32, 2.33 and 2.38 Å; H at 1.85 Å; nearest metal In at 3.28 Å", "from_the_defect_Å": 1.85, "in_the_perfect_film": "O at 2.03, 2.09, 2.13, 2.16 and 2.22 Å; nearest metal Ga at 3.17 Å", "moved_from_there_Å": 0.16, "initial-state_shift_in_r²SCAN_eV": 0.35, "of_which_the_change_from_the_perfect_film_eV": 0.43, "shift_with_the_hole_eV": {"r²SCAN": 0.1, "LAK": 0.13, "HSE06": 0.09}}], "other_atoms_within_4_Å": {"columns": "the atom (and its neighbours), its distance from the defect in Å, its initial-state shift in r²SCAN, and the change in that from the perfect film, in eV", "rows": ["In 1 (5 O and 1 H, was 6 O) 2.05 -0.27 -0.02", "In 28 (6 O and 1 H, was 6 O) 2.13 0.25 0.30", "O 108 (In3Ga) 2.39 0.25 -0.23", "O 157 (In4, was In3) 2.40 0.20 0.28", "O 100 (In3Ga) 2.47 0.20 -0.02", "O 137 (In2Ga) 2.49 -0.19 -0.07", "O 150 (InGa2) 2.85 -0.42 -0.04", "O 83 (In2Ga) 3.15 -0.44 -0.09", "O 129 (In4) 3.16 -0.48 -0.08", "Ga 55 (4 O) 3.19 -0.31 0.04", "In 32 (5 O) 3.45 0.43 0.38", "O 148 (In2Ga2) 3.54 0.85 0.29", "O 124 (In4) 3.54 -0.08 -0.04", "In 43 (6 O) 3.58 0.00 0.01", "O 123 (In4) 3.85 0.60 -0.09", "O 153 (In3) 3.89 0.06 0.04", "Ga 60 (4 O) 3.90 0.20 0.00", "Ga 68 (4 O) 3.91 0.08 0.05", "O 162 (In3) 3.93 -0.67 -0.28"]}, "initial-state_shifts_in_r²SCAN_of_the_cell's_108_O": {"mean_change_from_the_perfect_film_of_the_13_within_4_Å_eV": 0.01, "greatest_eV": {"here": 0.85, "at_the_same_sites_in_the_perfect_film": 0.8}, "number_over_+0.8_eV": {"here": 1, "at_the_same_sites_in_the_perfect_film": 0}}, "rough_addition_to_the_shifts_beside_the_defect_if_it_were_alone,_with_no_background_or_free_carriers,_as_a_point_charge_in_the_film's_calculated_static_permittivity_eV": -0.17, "mean_seconds_for_one_hole_on_16_vCPUs,_with_the_last_two_starting_from_r²SCAN's_orbitals": {"the start in PBEsol": 232, "r²SCAN": 396, "LAK": 618, "HSE06": 2233}, "run_times": ["r²SCAN ground state, with core levels and field gradients, in VASP, 2 runs (180 to 181 atoms): 545 to 694 s each on 16 vCPUs (AMD EPYC, Intel Xeon).", "single points with a core hole in r²SCAN, then LAK, then HSE06, in VASP, 2 runs (181 atoms): 2,569 to 4,393 s each on 16 vCPUs (AMD EPYC, Intel Xeon).", "LAK ground state, with core levels and field gradients, in VASP (181 atoms): 905 s on 16 vCPUs (AMD EPYC).", "HSE06 ground state, with core levels and field gradients, in VASP (181 atoms): 3,050 s on 16 vCPUs (AMD EPYC)."]}